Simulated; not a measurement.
{"formula": "P4O6S", "space_group": "P2_1/c", "property": "electric field gradients and quadrupole couplings", "method": {"name": "r²SCAN+rVV10", "program": "dft", "known_error": "In our tests on 74 crystals, 83 quadrupole couplings of various elements lay typically 10% from the measured ones, and within 25% four times in five, though small ones can be far off."}, "notes": ["The gradients are for atoms at rest. Vzz is the tensor's principal value of largest size. A coupling is the size of eQVzz/h, for the isotope's tabulated quadrupole moment Q (Stone, IAEA, INDC(NDS)-0833, 2021). A site's number counts its element's sites in the structure's order.", "The remaining notes are on the crystal's structure and ground state.", "In a crystal of molecules, the gap in r²SCAN+rVV10 was typically 35 to 45% narrower than by G₀W₀ in our tests."], "values": {"sites": {"P1": {"Vzz_1e21_V_per_m2": -7.33, "asymmetry": 0.01}, "P2": {"Vzz_1e21_V_per_m2": -17.0, "asymmetry": 0.1}, "P3": {"Vzz_1e21_V_per_m2": -17.0, "asymmetry": 0.1}, "P4": {"Vzz_1e21_V_per_m2": -16.9, "asymmetry": 0.09}, "O1": {"Vzz_1e21_V_per_m2": 12.8, "asymmetry": 0.53, "Vzz_axis": "at 28° to its shortest bond (to P)", "isotope": "17O", "quadrupole_coupling_size_MHz": 7.91, "highest_NQR_line_MHz": 2.26}, "O2": {"Vzz_1e21_V_per_m2": 12.6, "asymmetry": 0.53, "Vzz_axis": "at 28° to its shortest bond (to P)", "isotope": "17O", "quadrupole_coupling_size_MHz": 7.8, "highest_NQR_line_MHz": 2.23}, "O3": {"Vzz_1e21_V_per_m2": 12.6, "asymmetry": 0.48, "Vzz_axis": "at 27° to its shortest bond (to P)", "isotope": "17O", "quadrupole_coupling_size_MHz": 7.82, "highest_NQR_line_MHz": 2.25}, "O4": {"Vzz_1e21_V_per_m2": 12.2, "asymmetry": 0.39, "Vzz_axis": "at 26° to its shortest bond (to P)", "isotope": "17O", "quadrupole_coupling_size_MHz": 7.56, "highest_NQR_line_MHz": 2.2}, "O5": {"Vzz_1e21_V_per_m2": 12.1, "asymmetry": 0.39, "Vzz_axis": "at 26° to its shortest bond (to P)", "isotope": "17O", "quadrupole_coupling_size_MHz": 7.5, "highest_NQR_line_MHz": 2.19}, "O6": {"Vzz_1e21_V_per_m2": 12.0, "asymmetry": 0.4, "Vzz_axis": "at 26° to its shortest bond (to P)", "isotope": "17O", "quadrupole_coupling_size_MHz": 7.43, "highest_NQR_line_MHz": 2.17}, "S": {"Vzz_1e21_V_per_m2": 17.2, "asymmetry": 0.02, "isotope": "33S", "quadrupole_coupling_size_MHz": 28.8, "highest_NQR_line_MHz": 14.4}}}, "structure": {"cell": {"a": 8.159, "b": 9.072, "c": 9.447, "beta": 89.97}, "sites": [["P", "4e", 0.0276, 0.0427, 0.2705], ["P", "4e", 0.2991, 0.6113, 0.9016], ["P", "4e", 0.3134, 0.2111, 0.3515], ["P", "4e", 0.3264, 0.0053, 0.1094], ["O", "4e", 0.0981, 0.5832, 0.8718], ["O", "4e", 0.1105, 0.1894, 0.3304], ["O", "4e", 0.122, 0.0152, 0.1249], ["O", "4e", 0.3511, 0.0597, 0.4405], ["O", "4e", 0.3633, 0.614, 0.7361], ["O", "4e", 0.3732, 0.1605, 0.192], ["S", "4e", 0.2039, 0.5514, 0.2444]], "relaxed_in": "r²SCAN+rVV10", "starting_structure": "a calculated one from the Materials Project"}, "ground_state": {"method": "r²SCAN+rVV10", "program": "dft", "energy_above_hull_meV_per_atom": 128, "magnetic_order": "none"}, "notes_on_the_results": {"notes": ["By Löwdin's projections, O1's p orbital along the axis of Vzz holds 1.44 electrons, and the two across it 1.79 each on average; O2's p orbital along the axis of Vzz holds 1.45 electrons, and the two across it 1.79 each on average; O3's p orbital along the axis of Vzz holds 1.45 electrons, and the two across it 1.79 each on average. These counts move charge from anions to cations, so they compare only between sites with like neighbours, and to about 0.03 electron. In our tests such counts followed large changes of a gradient, but not always those of about 10%."]}, "run_times": {"this_property": ["r²SCAN+rVV10 single point with electric field gradients (44 atoms, 54 k-points): 15 s on 16 vCPUs (AMD EPYC).", "r²SCAN+rVV10 single point (44 atoms, 54 k-points): 65 s on 16 vCPUs (Intel Xeon).", "Together these used 21 vCPU-minutes."]}}